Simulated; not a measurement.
{"formula": "NaCuTiS3", "space_group": "Pnma", "property": "point defect", "of": {"defect": "N on S's site", "site": ["S", "4c", 0.0948, 0.25, 0.5653]}, "method": {"name": "HSE06 supercell at one k-point, with the atoms held where r²SCAN left them after a search in PBEsol, and corrected for its size", "program": "VASP 6.6.1, with our DFT code for the band gap and the permittivities, our DFT code for the step to the valence-band top, and pydefect 0.10.1 for the correction", "known_error": "Only two deep acceptors' levels were checked, which were 0.06 and 0.13 eV deeper than measured. Any check of this hybrid's levels against measurement, here or in the notes, used r²SCAN's step from the supercell's highest filled level to the valence-band top. None was repeated with the hybrid's own step, which is used here. That step is calculated in our DFT code, and is taken to be the same in VASP."}, "notes": ["Charges from +1 to −1 were calculated, in a supercell of 72 atoms whose images lie 9.6 Å apart. There, at one mean-value k-point, away from Γ, VASP relaxed twelve defect structures with PBEsol, and then, with r²SCAN, the best at each charge that the defect held. A relaxation stops, often at its first step in the second functional, once it is predicted to gain under 4 meV more in the first or 8 meV in the second, and that gain is counted. One that runs out of steps may have up to 50 meV left. The size correction (after Kumagai and Oba) uses a static permittivity of 10 to 74 by axis, from our DFT code's perturbation theory with r²SCAN. That functional gives this crystal a direct gap of only 0.29 eV, so the permittivity is a rough one, from a coarse k-mesh that avoids the points of high symmetry. Of three sites it is on the one that is lowest at a charge of −1, by 0.24 and 0.92 eV in PBEsol. Its other charges were started only there, and on another site its levels may differ.", "Only the nearest neighbours are listed, so longer bonds may be left out.", "The remaining notes are on the crystal's structure and ground state.", "r²SCAN puts Cu's and Ag's filled d levels too high, so such a compound's gap is typically 0.6 to 1.1 eV too narrow, and can close."], "caution": "Some of these results are doubtful; see the notes after them.", "values": {"host_band_gap_eV": 0.96, "stable_charges": [0, -1], "transition_levels": [{"charges": "0/-1", "above_valence_band_eV": null, "below_conduction_band_eV": null}]}, "structure": {"cell": {"a": 12.886, "b": 3.572, "c": 9.587}, "sites": [["Na", "4c", 0.234, 0.25, 0.0421], ["Cu", "4c", 0.4885, 0.25, 0.5947], ["Ti", "4c", 0.0116, 0.25, 0.3258], ["S", "4c", 0.0948, 0.25, 0.5653], ["S", "4c", 0.3665, 0.25, 0.761], ["S", "4c", 0.401, 0.25, 0.3728]], "relaxed_in": "r²SCAN", "starting_structure": "a calculated one from the Materials Project"}, "ground_state": {"method": "r²SCAN", "program": "our DFT code", "energy_above_hull_meV_per_atom": 0, "magnetic_order": "none"}, "notes_on_the_results": {"notes": ["VASP then ran HSE06 on three of the defect's structures and on the perfect cell, with the atoms held. Those are the states that were stable in r²SCAN or might become so, and the hybrid hasn't tested any other charge. The valence-band top is the perfect cell's highest level, moved by HSE06's own step from its k-point to the true top, and the gap of 1.0 eV is HSE06's by our DFT code. The step from the perfect cell's highest filled level to the valence-band top is 0.25 eV, by two HSE06 runs in our DFT code on r²SCAN's structures: the perfect supercell at its one k-point, and the crystal's own cell on a k-mesh. Having only one k-point shifts that level, usually downwards through the exact exchange, and counting the step from it cancels that error.", "A carrier that is widely spread in r²SCAN isn't shown to be localised in the hybrid. In so small a cell its exchange with itself and the size correction then make its level too deep, so that isn't settled. In our tests such acceptors came out 0.15 to 0.35 eV deeper than measured.", "As the Fermi level rises through the gap, the defect's charge goes from 0 to −1. (0/−1) isn't settled, and came out 0.25 eV above the valence-band top and 0.70 eV below the conduction-band bottom. No positive state was found to be stable in the gap (though the crossing (+1/0) lies only 0.44 eV inside the valence band).", "At a charge of −1, it has 3 Ti at 1.95 to 2.04 Å, where S had 3 Ti at 2.48 to 2.53 Å and 2 Na at 2.85 Å (of which 2 Na are now 3.13 Å away), and lies 0.5 Å off the site. At a charge of 0, with one unpaired electron, it has 3 Ti at 1.95 to 1.99 Å, where S had 3 Ti at 2.48 to 2.53 Å and 2 Na at 2.85 Å (of which 2 Na are now 3.22 Å away), and lies 0.5 Å off the site.", "Not every starting structure settled in the search for a distortion that traps a hole at a charge of −1, so a lower state at a charge of 0 may have been missed."]}, "run_times": {"this_property": ["Our DFT code, r²SCAN single point (24 atoms, 20 k-points): 12 s on 4 vCPUs (AMD EPYC).", "Our DFT code, HSE06 single point with band energies, 2 runs (24 atoms, 48 k-points): 2.6 min (bands at 1 k-point) and 3.3 min (bands at 5 k-points) on 32 vCPUs (AMD EPYC).", "Our DFT code, HSE06 single point (24 atoms, 48 k-points): 2.5 min on 32 vCPUs (AMD EPYC).", "Our DFT code, r²SCAN single point with band energies (24 atoms, 48 k-points, bands at 4 k-points): 13 s on 4 vCPUs (AMD EPYC).", "Our DFT code, r²SCAN DFPT permittivity and Born charges with their ground state (24 atoms, 24 k-points): 6.5 min on 16 vCPUs (AMD EPYC).", "Our DFT code, r²SCAN DFPT Γ-point phonons with their ground state (24 atoms, 24 k-points): 51 min on 16 vCPUs (AMD EPYC).", "pydefect, finite-size charge corrections, 13 runs: 2 to 3 s each on 4 vCPUs, summing to 36 s.", "Our DFT code, HSE06 single point of the perfect supercell for the step to the valence-band top (72 atoms, 1 k-point): 36 s on 16 vCPUs (Intel Xeon).", "Our DFT code, HSE06 single point with band edges for the step to the valence-band top (24 atoms, 42 k-points): 1.8 min on 16 vCPUs (Intel Xeon).", "Its runs, timed or not, include those on the perfect crystal, and the semilocal search for the defect's structures."]}}